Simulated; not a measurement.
{"formula": "Hf4Mn3Ni", "space_group": "P2/m", "property": "plasma frequency and Fermi velocity", "method": {"name": "r²SCAN", "program": "The DFT code and BoltzTraP2 26.3.1", "known_error": "In our tests on 28 metals, its plasma frequencies missed the measured ones by 13% in the median and were mostly too high, most of all in the magnets Fe and FeSn, at 1.7 and 2.6 times the measured."}, "notes": ["BoltzTraP2 interpolated the bands from 4294 irreducible k-points. The sums over the Fermi surface are at 300 K, without spin–orbit coupling. The plasma frequency is Drude's, unscreened. All electrons are taken to have one mean free path λ, which isn't calculated. Correlations that make electrons heavier are left out.", "These are the figures of the magnetic order that is given, and can change much with that order.", "The remaining notes are on the crystal's structure and ground state.", "r²SCAN can give a metal moments that are too large, or that the real one lacks, and can choose the wrong order.", "r²SCAN's large moments on Mn made several metals' volumes over 5% too large in our tests."], "caution": "The crystal's structure or ground state is in some doubt; see the notes after the results.", "structure": {"cell": {"a": 4.77, "b": 3.106, "c": 9.435, "beta": 97.51}, "sites": [["Hf", "1a", 0, 0, 0], ["Hf", "1c", 0, 0, 0.5], ["Hf", "2m", 0.468, 0, 0.2617], ["Mn", "1e", 0.5, 0.5, 0], ["Mn", "2n", 0.0616, 0.5, 0.7605], ["Ni", "1h", 0.5, 0.5, 0.5]], "relaxed_in": "r²SCAN", "starting_structure": "a calculated one from the Alexandria database"}, "values": {"plasma_frequency_eV": 2.32, "rms_fermi_velocity_1e5_m_per_s": 2.11, "resistivity_times_mean_free_path_1e-16_ohm_m2": 21.2, "lowest_plasma_frequency_eV": 1.59, "highest_plasma_frequency_eV": 3.14, "resistivity_times_mean_free_path_along_best_axis_1e-16_ohm_m2": 12.9, "resistivity_times_mean_free_path_along_worst_axis_1e-16_ohm_m2": 38.3}, "ground_state": {"method": "r²SCAN", "program": "dft", "energy_above_hull_meV_per_atom": 138, "magnetic_order": "antiferromagnetic"}, "notes_on_the_results": {"notes": ["The plasma frequency is 3.14 eV along b, 1.94 at 23° from the normal to the bc plane and 1.59 at 2° from [10−1], with a root mean square of 2.32. On their own k-mesh, these sums have 0.80 states per eV and atom at the Fermi level.", "The resistivity times λ is 12.9 × 10⁻¹⁶ Ω m² along b, 26.3 at 21° from the normal to the bc plane and 38.3 at 4° from [10−1], with a harmonic mean of 21.2.", "The remaining notes are on the crystal's structure and ground state.", "The crystal's relaxation began in space group Pmmm with 8 atoms in the primitive cell, and didn't keep that symmetry.", "Against the structure on which the magnetic orders were first compared, the lowest one's relaxation strains the crystal by up to 9.9% and shifts atoms by up to 0.28 Å."]}, "run_times": {"this_property": ["r²SCAN single point with band energies, 23 runs (16 atoms, 336 k-points, spin-polarised): from 98 s (bands at 80 k-points) to 4.9 min (bands at 374 k-points) on 16 vCPUs, summing to 55 min.", "BoltzTraP2, band interpolation and Boltzmann transport, 4 runs (16 atoms): from 5 s (26 bands, 80 irreducible k-points) to 16 s (28 bands, 1,496 irreducible k-points) on 4 vCPUs (AMD EPYC), summing to 37 s.", "BoltzTraP2, band interpolation and Boltzmann transport (16 atoms, 28 bands, 4,294 irreducible k-points): 2.1 min on 32 vCPUs (AMD EPYC).", "Together these used 16 vCPU-hours."]}}